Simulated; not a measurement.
{"formula": "Ag3AlF8", "space_group": "P1", "property": "band gap", "method": {"name": "HSE06, without phonons or spin–orbit coupling", "program": "dft", "known_error": "We have no test on such magnets, and in our tests on 44 magnetic insulators of 3d metals HSE06 missed the measured gap by 0.7 eV on average."}, "notes": ["Whether the gap is direct is judged in the zone of the magnetic cell, which is twice as large as the crystal's primitive cell and folds its bands.", "The remaining notes are on the crystal's structure and ground state.", "Without a U, r²SCAN can turn an insulating oxide or halide with moments into a metal.", "r²SCAN can give a metal moments that are too large, or that the real one lacks, and can choose the wrong order."], "values": {"band_gap_eV": 0.46, "gap_type": "indirect", "least_direct_gap_eV": 0.58, "sizes_of_the_largest_moments_within_atomic_spheres_μB": {"Ag": 0.62, "F": 0.21}}, "structure": {"cell": {"a": 5.57, "b": 5.955, "c": 6.447, "alpha": 89.43, "beta": 89.02, "gamma": 62.34}, "sites": [["Ag", "1a", 0, 0, 0], ["Ag", "1a", 0.0098, 0.4941, 0.7451], ["Ag", "1a", 0.4989, 0.4954, 0.2561], ["Al", "1a", 0.9946, 0.0123, 0.4987], ["F", "1a", 0.1756, 0.6601, 0.4987], ["F", "1a", 0.2038, 0.601, 0.0044], ["F", "1a", 0.2068, 0.9993, 0.275], ["F", "1a", 0.2247, 0.0342, 0.6726], ["F", "1a", 0.7463, 0.0251, 0.3254], ["F", "1a", 0.7967, 0.4014, 0.0019], ["F", "1a", 0.801, 0.9903, 0.7233], ["F", "1a", 0.8136, 0.3654, 0.4978]], "relaxed_in": "r²SCAN", "starting_structure": "a calculated one from the Alexandria database"}, "ground_state": {"method": "r²SCAN", "program": "dft", "energy_above_hull_meV_per_atom": 73, "band_gap_eV": 0.0, "magnetic_order": "antiferromagnetic"}, "notes_on_the_results": {"notes": ["The remaining notes are on the crystal's structure and ground state.", "The crystal's structure is within 0.1 Å of space group C2.", "The crystal's relaxation began in space group C222 with 12 atoms in the primitive cell, and didn't keep that symmetry."]}, "run_times": {"this_property": ["HSE06 single point with band energies, 2 runs (24 atoms, 45 k-points, spin-polarised): 2.6 min (bands at 7 k-points) and 2.9 min (bands at 9 k-points) on 32 vCPUs (AMD EPYC).", "PBEsol+U single point, 2 runs (24 atoms, 8 k-points, spin-polarised): 17 to 18 s each on 4 vCPUs (AMD EPYC).", "PBEsol+U search for the lowest filling of the orbitals (24 atoms, 8 k-points, spin-polarised, light settings): 28 s on 4 vCPUs (AMD EPYC).", "HSE06 single point with band energies (24 atoms, 45 k-points, bands at 9 k-points, spin-polarised): 12 min on 32 vCPUs (AMD EPYC).", "Together these used 9.4 vCPU-hours."]}}